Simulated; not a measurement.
{"material": "amorphous SiO₂/largely crystalline HfO₂ with an oxide layer of 75% Eu and 25% Pr", "family": "dipole layers between amorphous silica and largely crystalline hafnia", "design": {"dopant": "Eu", "codopant": "Pr", "share": 25}, "added_cations_1e14_per_cm2": {"Eu": 5.44, "Pr": 1.81}, "method": "Learned potentials made this structure. NEP89 quenched the two films, and PET-MAD relaxed them, and then, with every mass set to 25 u, melted the middle of the stack at 5000 K, held it at 3200 K for 4.5 ps, cooled it to 1400 K in 9 ps and then to 100 K, and relaxed it. r²SCAN in VASP at 420 eV (PAW, Γ point, dipole correction) then relaxed it for up to 12 steps, towards 0.12 eV/Å. Atoms tagged 0 stayed where the potentials put them, and those tagged 2 moved as one body. A threshold shift is the vacuum step of a blank, which is the same stack with a layer of HfO₂, less this stack's. The learned potential is poor for open 4f shells, so it melted Y in place of Eu, and only the DFT relaxation tells the two apart. There Eu is trivalent, with its 4f electrons held in the core, so their levels are left out of the gap. The learned potential is poor for open 4f shells, so it melted La in place of Pr, and only the DFT relaxation tells the two apart. There Pr is trivalent, with its 4f electrons held in the core, so their levels are left out of the gap. Our DFT code has no PAW file of Eu, Gd or Yb with 4f in the core, so VASP calculated these cells. The undoped ones are our DFT code's.", "check_against_measurements": {"summary": "This method missed its check against measured shifts twice. At first, against the stack with no layer, only three of La, Al, Y, Mg and Sc had the right sign, where four were asked. The blank was brought in after that, and Ti, Ta, Sr and three lanthanides were tried, the last with Y standing in for them in the melt. Differences between layers were then 0.32 V off (root mean square), where 0.25 was allowed and predicting no change gives 0.44. Against the blank, ten of the 11 shifts were too negative, and two of the three measured as positive weren't reproduced. The most negative shift was about twice the largest reported for it, and for the four new elements with negative measured shifts, differences were no better than predicting none. So the check supports a large change's direction, and not its size. Most measured doses are unknown, and two values are inferred from abstracts. The other elements, and the gap, thickness and energy, are unchecked.", "properties": {"threshold shift": {"bar": "missed, with differences between layers 0.32 V off, where 0.25 was allowed and predicting no change gives 0.44, and two of three measured positive shifts not reproduced", "least_change_taken_as_resolved": "0.75 V"}}}, "limits": "There is no silicon channel, gate metal or fixed charge, and the layer was put at the interface by hand. The potentials have no explicit long-range electrostatics. PET-MAD's energies favour large dipoles more than r²SCAN's do, so it probably exaggerates differences between layers. The slab's free faces can set its gap. The melt's height is fixed by an assumed volume for each oxide, which the added thickness mostly repeats.", "caution": "Some of these results are doubtful; see the notes after them.", "zero_of_the_shifts": "The blank only adds HfO₂ to HfO₂, which should shift nothing, yet its vacuum step lies 0.26 ± 0.05 V from that of the stack with no layer, for an unknown cause. So the zero of these shifts is unsure by about that much, and those from the blank were mostly more negative than the measured ones.", "cells": 128, "threshold_shift_V": {"mean": -0.383, "standard_error": 0.066}, "added_thickness_angstrom": {"mean": 2.726, "standard_error": 0.024}, "slab_gap_r2SCAN_plus_HSE06_opening_eV": {"mean": 5.051, "standard_error": 0.049}, "energy_per_cation_from_crystalline_oxide_eV": {"mean": -0.246, "standard_error": 0.029}, "single_cells_shifts_V": [0.3, -1.04, -0.88, 0.32, -1.26, 0.2, -1.56, -0.4, -1.11, -0.6, -1.05, -0.44, -0.13, -0.76, -0.37, 0.23, -0.94, -0.53, 1.27, -0.59, -1.32, -0.51, 0.05, -0.68, 1.05, -0.25, -2.12, -1.12, -0.36, -0.6, -1.53, -0.9, -0.64, 0.67, -1.15, -0.56, 0.63, -1.24, 0.15, -0.5, -0.3, 0.58, 0.05, -1.05, -0.22, 0.51, 0.25, -0.4, -0.45, -0.62, -0.43, -0.96, 0.11, 0.28, -0.17, 0.47, -1.0, -0.59, -1.69, -0.73, 0.91, -1.07, -1.04, 0.11, -0.54, 1.2, 1.62, -1.91, -1.5, 0.62, -0.32, 0.59, 0.63, 0.09, -0.36, -0.45, -1.09, -0.6, -1.47, 0.5, 0.31, 0.68, -0.29, -0.29, -0.98, -1.1, -0.41, -0.34, -1.7, -0.98, -0.02, -1.7, -0.64, -1.18, 0.29, 0.93, -0.85, 0.11, 0.45, -0.49, -1.03, -1.22, 0.22, -0.89, 0.14, -0.41, -1.35, -0.72, 1.17, -0.85, -0.34, -0.33, -0.9, -0.28, -0.72, -0.43, -1.07, -0.38, 0.53, -0.11, -1.47, -0.22, 0.97, -0.72, -0.85, 0.39, 0.75, 0.04], "report": "Means over 128 cells, each ± its standard error. Learned potentials melted, quenched and relaxed them, and r²SCAN relaxed their middles further.\nThreshold shift from the blank: −0.38 ± 0.07 V. Single cells scatter by 0.74 V, with quartiles of −0.94, −0.43 and +0.14 V.\nThat is a dipole of −0.14 ± 0.02 D for each added cation, counted positive where the hafnia's side is positive.\nFrom the stack with no layer, the shift would be −0.12 ± 0.07 V. The check against measurements didn't settle which zero is better.\nFormal ionic charges on the same atoms, with no electronic screening, would give +0.25 ± 0.30 V from the blank.\nNo measured shift was compared for Eu.\nNo measured shift was compared for Pr.\nEu: effective coordination number 5.3, with Eu–O bonds of 2.31 Å. Of its oxygens, 46% also bind Si and 56% Hf. Its depths have a standard deviation of 2.0 Å.\nPr: effective coordination number 5.4, with Pr–O bonds of 2.41 Å. Of its oxygens, 47% also bind Si and 52% Hf. Its depths have a standard deviation of 1.9 Å.\nAgainst the stack with no layer, Si–O–Si bridges change by −2.8 ± 0.2 a cell, and oxygens on just one Si by +5.6 ± 0.4. Against the blank, whose HfO₂ itself opens about two bridges, they change by −0.7 ± 0.2 and +1.5 ± 0.4.\nThickness added to the stack with no layer: +2.73 ± 0.02 Å. The melt was held 2.84 Å taller, by an assumed 39.2 Å³ for each added cation with its oxygen, so this thickness mostly repeats an input.\nGap of the whole slab: 5.05 ± 0.05 eV, against 5.09 in the blank. It is r²SCAN's mean of 3.95 eV, plus the 1.10 eV that HSE06 adds in 4 of the cells.\nIn r²SCAN the highest filled state lies 91% on O, with 22% in the two unmelted outer layers. In r²SCAN the lowest empty state lies 62% on Hf, 20% on O, 10% on Eu, with 61% in the two unmelted outer layers. A state's shares are of its weight inside VASP's PAW spheres, and another division would give other shares.\nEnergy to take in a cation from Eu₂O₃ (space group 206, relaxed in r²SCAN in VASP) and Pr₂O₃ (space group 206, relaxed in r²SCAN in VASP): −0.25 ± 0.03 eV. It includes what the fast quench leaves in the glass.\nThe learned potential is poor for open 4f shells, so it melted Y in place of Eu, and only the DFT relaxation tells the two apart. There Eu is trivalent, with its 4f electrons held in the core, so their levels are left out of the gap.\nThe learned potential is poor for open 4f shells, so it melted La in place of Pr, and only the DFT relaxation tells the two apart. The undoped ones are our DFT code's.\nr²SCAN's root mean square force on the melted atoms was 0.40 eV/Å before it relaxed them. The largest force left in a cell has a median of 0.21 eV/Å, and is at most 1.80.", "notes_on_the_results": {"known_limit": "Where our DFT code holds a lanthanide's 4f shell in the core, it uses pslibrary's PAW files with an added f projector. That projector was set by agreement with VASP, so a repeat in VASP isn't wholly independent. "}, "run_times": ["melt and quench of 2 cells with the learned potential PET-MAD, 64 runs (164 atoms): 2,054 to 5,279 s each on 4 vCPUs (AMD EPYC, Intel Xeon).", "r²SCAN relaxation in VASP, 128 runs (164 atoms): 1,186 to 5,922 s each on 16 vCPUs (AMD EPYC, Intel Xeon).", "HSE06 single point in VASP, 4 runs (164 atoms): 1,214 to 2,394 s each on 16 vCPUs (AMD EPYC)."]}